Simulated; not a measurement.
{"fragment": "I", "formula": "I", "face": "Cu(111)", "about": "Part of a network of reactions for the thermal atomic layer deposition of Cu on itself. The slab was cut from the crystal at rev-vdW-DF2's lattice (a = 3.608 Å), and is 6.2 Å thick, with its lowest 50% of atoms held. In rev-vdW-DF2's tests of this slab with Cl, CO and an adatom, a finer k-mesh than the energies' moved an energy of adsorption by up to 0.02 eV (1.4%), a wider cell (where the site was the same) by 0.03 eV (2.2%), and more held layers by 0.04 eV (3.0%), where the percentages are of those energies' mean size.", "method": "Plane-wave PAW DFT. rev-vdW-DF2 made the structures and vibrations, from starts that learned potentials proposed, and r²SCAN+rVV10, optB88-vdW and RPBE are single points on those structures. optB88-vdW is close kin to rev-vdW-DF2, so their agreement shows little, and RPBE has no dispersion, so it binds large fragments too weakly. A star marks what is adsorbed. Each fragment is alone in its cell on a clean face, where a film that grows is crowded and rough. Energies are electronic, with no zero-point energy unless they say so. The slab is Cu64, with its lowest 32 atoms held, in a cell of 0.90 nm² by 22.5 Å, with a dipole correction. Its k-mesh is 2×2 shifted for structures and 4×4 shifted for energies, which are extrapolated from a Gaussian smearing of 0.2 eV. Each energy had a search for lower electronic states. rev-vdW-DF2's also tested for a magnet, and the other methods have spin only where it found one. Free molecules and solids were relaxed in rev-vdW-DF2 too, in cells and meshes of their own, and each method has one cutoff for them and the slab. Atoms count as bonded within 1.22 times the sum of their covalent radii plus 0.1 Å, and hollows of different stacking aren't told apart. Wavenumbers are with the slab held still, so by the reduced mass the stretch of a bond to one of its atoms is too low, by up to about half where that atom is much the lighter.", "search": "The learned potential PET-MAD relaxed 32 starts, which were made by docking it at random sites. Another learned potential relaxed 48 more starts. DFT relaxed 2 of the proposed structures.", "known_errors": ["Against 9 binding energies of H, O and small molecules on Ru, Rh and Ir, derived from measurements, the mean absolute error was 0.33 eV (29% of the mean size) in rev-vdW-DF2, 0.49 (43%) in r²SCAN+rVV10, 0.33 (29%) in optB88-vdW and 0.29 (25%) in RPBE. In rev-vdW-DF2, all of them were too strong. RPBE's error is mostly that of NH₃ and two alkanes, which it binds too weakly or not at all. In rev-vdW-DF2, 7 differences between them of over 0.2 eV (0.61 on average) were 25% off, and 100% had the right sign. So rev-vdW-DF2 missed our pass mark (0.2 eV and 25%, with differences under 50% off and 85% right in sign). Trends between faces are barely tested. No measured case had a halogen, a precursor or a large ligand, or was on Mo or a compound.", "A random 75 early fragments were searched again, about three times as hard and from another seed. In rev-vdW-DF2 that found a state over 0.1 eV lower (3% of a mean formation energy) in 6 of them, by at most 0.8 eV. The larger ones among them had had about 50 to 65 starts on PET-MAD, where later ones have 112."], "adsorption_energy_eV": {"reaction": "I(g) → I*", "unpaired_electrons_in_the_gas": 1, "rev-vdW-DF2": -2.85, "r²SCAN+rVV10": -3.12, "optB88-vdW": -2.82, "RPBE": -2.23, "range": "0.89 eV, 32% of their mean size (0.30 eV without RPBE)", "signs": "agree"}, "formation_energy_eV": {"reaction": "HI(g) → I* + 0.5 H2(g)", "rev-vdW-DF2": -1.72, "r²SCAN+rVV10": -2.03, "optB88-vdW": -1.74, "RPBE": -1.19, "range": "0.84 eV, 50% of their mean size (0.31 eV without RPBE)", "signs": "agree"}, "desorption": {"about": "Whole, by detailed balance with an ideal gas, assuming that every collision sticks with no barrier, on 15 sites a nm². It may react sooner. The adsorbate's atoms vibrate harmonically on a rigid slab, with imaginary modes and those under 50 cm⁻¹ raised to that, which understates the entropy of what is loosely bound.", "°C": [200, 300, 400], "rev-vdW-DF2_zero_point_change_on_adsorbing_eV": 0.01, "free_energy_of_adsorption_at_10_Pa_eV": {"rev-vdW-DF2": [-1.87, -1.67, -1.47], "r²SCAN+rVV10": [-2.14, -1.94, -1.74], "optB88-vdW": [-1.84, -1.64, -1.43], "RPBE": [-1.25, -1.05, -0.84]}, "log10_rate_constant_per_s": {"rev-vdW-DF2": [-16.1, -10.8, -7.2], "r²SCAN+rVV10": [-19.0, -13.2, -9.2], "optB88-vdW": [-15.7, -10.6, -7.0], "RPBE": [-9.4, -5.4, -2.5], "range": [9.6, 7.8, 6.7], "range_without_RPBE": [3.3, 2.6, 2.2]}}, "in_rev-vdW-DF2": {"bonded": "I to 3 Cu", "bonds_to_the_slab_Å": {"I1–Cu(s)": [2.68, 2.68, 2.68]}, "bader_charge_e": -0.25, "work_function_eV": {"clean": 5.02, "with_it": 4.9}, "d_band_centre_of_the_bonded_atoms_when_clean_eV": -2.44, "largest_move_of_a_slab_atom_Å": 0.05, "wavenumbers_cm-1": "43 43 110", "structure_Å": "I1 0.00 0.00 2.24; Cu(s) -1.31 -0.76 0.03; Cu(s) 1.31 -0.75 0.03; Cu(s) 0.00 1.52 0.03"}, "run_times": ["a search for a fragment's poses with the learned potential PET-MAD (65 atoms): 48 s on 16 vCPUs (AMD EPYC).", "relaxations with a learned potential, and not DFT (65 atoms): 2 s on one shared H100.", "rev-vdW-DF2 relaxation of a slab, 3 runs (64 to 65 atoms): 33 to 67 s each on 16 vCPUs (AMD EPYC, Intel Xeon).", "rev-vdW-DF2 single point on a slab, with a search for lower electronic states, 3 runs (64 to 65 atoms): 61 to 514 s each on 16 vCPUs (AMD EPYC, Intel Xeon).", "r²SCAN+rVV10 single point on a slab, with a search for lower electronic states, 2 runs (64 to 65 atoms): 156 to 671 s each on 16 vCPUs (AMD EPYC).", "optB88-vdW single point on a slab, with a search for lower electronic states, 2 runs (64 to 65 atoms): 46 to 51 s each on 16 vCPUs (AMD EPYC).", "RPBE single point on a slab, with a search for lower electronic states, 2 runs (64 to 65 atoms): 42 to 63 s each on 16 vCPUs (AMD EPYC, Intel Xeon).", "rev-vdW-DF2 force constants of an adsorbate by finite differences in the DFT code (65 atoms): 449 s on 16 vCPUs (Intel Xeon)."]}